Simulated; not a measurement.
{"formula": "Ba3SrSb2O9", "space_group": "P-1", "property": "point defect", "of": {"defect": "Si on Sb's site", "site": ["Sb", "2i", 0.3591, 0.6874, 0.1562]}, "method": {"name": "HSE06 supercell at one k-point, with the atoms held where r²SCAN left them after a search in PBEsol, and corrected for its size", "program": "VASP 6.6.1, with our DFT code for the band gap and the permittivities, and pydefect 0.10.1 for the correction", "known_error": "Only two deep acceptors' levels were checked, which were 0.06 and 0.13 eV deeper than measured; it binds localised holes less deeply than our study in r²SCAN, by up to 2 eV in the widest gaps."}, "notes": ["This Si has no valence electron left to give once the defect's charge is −1, so at +1 the further holes are on the host's atoms. Only the nearest neighbours are listed, so longer bonds may be left out.", "The remaining notes are on the crystal's structure and ground state.", "The gap in r²SCAN is typically 20 to 30% too narrow, by our tests."], "caution": "Some of these results are doubtful; see the notes after them.", "values": {"host_band_gap_eV": 5.12, "stable_charges": null, "transition_levels": [{"charges": "+2/+1", "above_valence_band_eV": null, "below_conduction_band_eV": null}, {"charges": "+1/0", "above_valence_band_eV": null, "below_conduction_band_eV": null}, {"charges": "0/-1", "above_valence_band_eV": 1.58, "below_conduction_band_eV": 3.55}]}, "structure": {"cell": {"a": 6.114, "b": 6.118, "c": 15.173, "alpha": 90.17, "beta": 91.99, "gamma": 119.79}, "sites": [["Ba", "2i", 0.0115, 1.005, 0.2498], ["Ba", "2i", 0.3087, 0.6465, 0.9067], ["Ba", "2i", 0.3567, 0.6781, 0.5976], ["Sr", "1a", 0, 0, 0], ["Sr", "1b", 0, 0, 0.5], ["Sb", "2i", 0.3087, 0.6493, 0.344], ["Sb", "2i", 0.3591, 0.6874, 0.1562], ["O", "2i", 0.0542, 0.5641, 0.2346], ["O", "2i", 0.0815, 0.327, 0.3939], ["O", "2i", 0.1761, 0.8421, 0.3981], ["O", "2i", 0.1774, 0.3999, 0.0767], ["O", "2i", 0.2756, 0.908, 0.0906], ["O", "2i", 0.3131, 0.1996, 0.891], ["O", "2i", 0.4151, 0.2602, 0.5713], ["O", "2i", 0.4378, 0.486, 0.2544], ["O", "2i", 0.5151, 0.9468, 0.2612]], "relaxed_in": "r²SCAN", "starting_structure": "a measured one from the Crystallography Open Database"}, "ground_state": {"method": "r²SCAN", "program": "our DFT code", "energy_above_hull_meV_per_atom": 0, "magnetic_order": "none"}, "notes_on_the_results": {"notes": ["Charges from +3 to −1 were calculated, in a supercell of 90 atoms whose images lie 10.6 Å apart. There, at one mean-value k-point, away from Γ, VASP relaxed 18 defect structures with PBEsol, and then, with r²SCAN, the best at each charge that the defect held. A relaxation stops, often at its first step in the second functional, once it is predicted to gain under 4 meV more in the first or 8 meV in the second, and that gain is counted. One that runs out of steps may have up to 50 meV left. The size correction (after Kumagai and Oba) uses a static permittivity of 16 to 28 by axis. Of two sites it is on the one that is lowest at a charge of −1, by 0.19 eV in PBEsol. Its other charges were started only there, and on another site its levels may differ.", "VASP then ran HSE06 on five of the defect's structures and on the perfect cell, with the atoms held. Those are the states that were stable in r²SCAN or might become so, and the hybrid hasn't tested any other charge. The valence-band top is the perfect cell's highest level, moved by r²SCAN's step from its k-point to the true top, and the gap of 5.1 eV is HSE06's by our DFT code. These values leave out spin–orbit coupling, which hardly changes the ground state's gap.", "The study in r²SCAN has these doubts. At a charge of +2, but for the move of the valence-band top to HSE06's, holes are bound hardly more deeply than in the perfect crystal, if at all, and may lie on the host. So that charge isn't counted. The closed shell at a charge of +1 came out unstable beside a stable open one, from whose structure it wasn't started. So a lower form or spin of it may have been missed, and its energy and levels aren't settled. By this method a hole also traps itself in the perfect crystal, by 0.89 eV, so no more than the rest of its depth binds it to the defect. Whether a charge more positive than +1 is stable isn't known, since that turns on an energy that this method can't give. The hybrid ran only on its structures, so a level beside a charge of +2 and +1 isn't settled here either.", "As the Fermi level rises through the gap, the defect's charge seems to go from +2 to +1, then 0, then −1. (+2/+1) isn't settled, and came out 0.52 eV above the valence-band top and 4.60 eV below the conduction-band bottom. (+1/0) isn't settled, and came out 1.09 eV above the valence-band top and 4.04 eV below the conduction-band bottom. (0/−1) lies 1.58 eV above the valence-band top and 3.55 eV below the conduction-band bottom.", "Counting from the valence-band top, the study from r²SCAN's energies, in the same gap, has (+2/0) unsettled at 0.67 eV; (0/−1) at 1.98 eV. That study's energy at a charge of 0 isn't plain r²SCAN's, whose self-interaction tends to spread a carrier. The trapped hole's energy is taken from its orbital, as calculated in the same structure without that carrier. Not all of that study's levels are settled.", "At a charge of −1, it has 5 O at 1.66 to 1.96 Å, where Sb had 6 O at 1.93 to 2.13 Å (of which 1 O is now 2.78 Å away), and lies 0.3 Å off the site. At a charge of 0, with one unpaired electron and 90% of the atoms' spin on two O, it has 5 O at 1.64 to 1.80 Å, where Sb had 6 O at 1.93 to 2.13 Å (of which 1 O is now 2.87 Å away), and lies 0.3 Å off the site. At a charge of +1, it has 6 O at 1.69 to 1.96 Å, where Sb had 6 O at 1.93 to 2.13 Å, and one O atom has moved 1.0 Å off its site, and two O have formed a bond of 1.53 Å. At a charge of +2, with one unpaired electron and 65% of the atoms' spin on two O, it has 6 O at 1.67 to 1.88 Å, where Sb had 6 O at 1.93 to 2.13 Å, and one O atom has moved 1.0 Å off its site, and two O have formed a bond of 1.49 Å.", "At a charge of +2, HSE06 leaves a force of 1.2 eV/Å, net of any in the perfect cell, on an atom, so that state might gain up to some tenths of an eV by relaxing. With self-interaction taken out, the study in r²SCAN traps a hole 1.98 eV from the valence-band top, at a charge of 0. Methods can differ by half an eV or more on such a carrier, even on one structure.", "HSE06 often makes so wide a gap too narrow, by a few tenths of an eV or, in the widest, by over 2 eV, so levels may lie further from one edge or both than is given, and one just inside the true gap may be missed."]}, "run_times": {"this_property": ["Our DFT code, r²SCAN single point (30 atoms, 24 k-points): 8 s on 16 vCPUs (Intel Xeon).", "Our DFT code, HSE06 single point with band energies (30 atoms, 12 k-points, bands at 4 k-points): 5.0 min on 16 vCPUs (Intel Xeon).", "Our DFT code, r²SCAN single point with band energies (30 atoms, 50 k-points, bands at 4 k-points): 22 s on 16 vCPUs (Intel Xeon).", "Our DFT code, r²SCAN DFPT Γ-point phonons, permittivity and Born charges with their ground state (30 atoms, 24 k-points, further k-points of its own for the field's response): 2.7 min on 16 vCPUs (AMD EPYC).", "pydefect, finite-size charge corrections, 33 runs: 2 to 4 s each on 4 vCPUs, summing to 80 s.", "Its runs, timed or not, include those on the perfect crystal, and the semilocal search for the defect's structures."]}}